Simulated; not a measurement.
{"formula": "Pd3RhTe2", "space_group": "Ibam", "property": "band gap", "method": {"name": "HSE06, without phonons or spin–orbit coupling", "program": "dft", "known_error": "In our tests HSE06 closed several narrow gaps, of up to 0.3 eV, and an optical one of 0.75 eV. A zero can also be false where the real crystal has a lower symmetry."}, "notes": ["The calculation keeps the crystal's symmetry, so it could miss a gap that needs orbitals or charges to order, or atoms to pair."], "values": {"band_gap_eV": 0.0, "band_gap_with_spin_orbit_eV": null}, "structure": {"cell": {"a": 5.89, "b": 12.96, "c": 5.77}, "sites": [["Pd", "4a", 0, 0, 0.25], ["Pd", "8j", 0.2495, 0.1551, 0], ["Rh", "4b", 0.5, 0, 0.25], ["Te", "8j", 0.2351, 0.3634, 0]], "relaxed_in": "r²SCAN", "starting_structure": "a calculated one from the Alexandria database"}, "ground_state": {"method": "r²SCAN", "program": "dft", "energy_above_hull_meV_per_atom": 87, "band_gap_eV": 0.0, "band_gap_with_spin_orbit_eV": 0.0, "magnetic_order": "none"}, "notes_on_the_results": {"notes": ["HSE06 with spin–orbit coupling wasn't run, since so plain a metal would have no gap with it either."]}, "run_times": {"this_property": ["HSE06 single point with band energies (12 atoms, 75 k-points, bands at 7 k-points): 60 s on 16 vCPUs (Intel Xeon).", "HSE06 single point (12 atoms, 75 k-points): 32 s on 16 vCPUs (Intel Xeon).", "Together these used 25 vCPU-minutes."]}}